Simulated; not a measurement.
{"formula": "MgTe", "space_group": "P6_3/mmc", "property": "electric field gradients and quadrupole couplings", "method": {"name": "r²SCAN+rVV10", "program": "dft", "known_error": "In our tests on 74 crystals, 83 quadrupole couplings of various elements lay typically 10% from the measured ones, and within 25% four times in five, though small ones can be far off."}, "notes": ["The gradients are for atoms at rest. Vzz is the tensor's principal value of largest size. A coupling is the size of eQVzz/h, for the isotope's tabulated quadrupole moment Q (Stone, IAEA, INDC(NDS)-0833, 2021). A site's number counts its element's sites in the structure's order.", "Spin–orbit coupling is left out, which can move the gradients at and beside Te. In our tests it moved some heavy elements' by next to nothing, and Bi's in Bi₂Se₃ by over half.", "The remaining notes are on the crystal's structure and ground state.", "A crystal with this formula and space group has been made, but this one began from another, predicted structure, and needn't have the same arrangement of atoms.", "The gap in r²SCAN+rVV10 is typically 20 to 30% too narrow, by our tests.", "With spin–orbit coupling a gap in r²SCAN+rVV10 is usually too narrow, so it needn't be nearer the real one than the gap without."], "caution": "The crystal's structure or ground state is in some doubt; see the notes after the results.", "structure": {"cell": {"a": 4.192, "c": 13.668}, "sites": [["Mg", "4f", "1/3", "2/3", 0.6247], ["Te", "2a", 0, 0, 0], ["Te", "2c", "1/3", "2/3", 0.25]], "relaxed_in": "r²SCAN+rVV10", "starting_structure": "a calculated one from the Open Quantum Materials Database"}, "values": {"sites": {"Mg": {"Vzz_1e21_V_per_m2": -0.065, "asymmetry": 0.0, "Vzz_axis": "along c", "isotope": "25Mg", "quadrupole_coupling_size_MHz": 0.314, "highest_NQR_line_MHz": 0.094}, "Te1": {"Vzz_1e21_V_per_m2": -0.047, "asymmetry": 0.0}, "Te2": {"Vzz_1e21_V_per_m2": -0.62, "asymmetry": 0.0}}}, "ground_state": {"method": "r²SCAN+rVV10", "program": "dft", "energy_above_hull_meV_per_atom": 27, "magnetic_order": "none"}, "notes_on_the_results": {"notes": ["The remaining notes are on the crystal's structure and ground state.", "The crystal lies 27 meV per atom above another structure of this formula, a measured one (COD 1538744) in space group P6_3mc."]}, "run_times": {"this_property": ["r²SCAN+rVV10 single point with electric field gradients (8 atoms, 243 k-points): 14 s on 4 vCPUs (Intel Xeon)."]}}